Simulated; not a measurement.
{"case": "O as an interstitial at the interface of C54-TiSi₂(111) on Si(001)", "method": "The results below are calculated by density functional theory, and not measured. Each follows the name of its functional. The learned potential PET-MAD relaxed 351 starting structures. From its lowest, the roomiest holes and displacements of the best, r²SCAN in our DFT code (PAW, 500 eV, Gaussian smearing of 0.1 eV) relaxed 37 to 0.02 eV/Å on a shifted 3×2 k-mesh, and gave the listed sites' values on 6×4. The slab has a dipole correction. Its two ends are held, at the distance that PET-MAD's relaxation or else the clean cell gave, unless r²SCAN's stress across it was over 0.3 GPa and so reset that. HSE06, also in our DFT code, ran on the whole cell at r²SCAN's structures. Its value is its difference from r²SCAN on 3×2, added to r²SCAN's. Taking that on 2×1 instead moves the energies and shifts that are given by up to 0.04 eV. For 4 of HSE06's sites our DFT code warned that a state with a gap or unpaired electrons might lie lower, which wasn't pursued. Band edges are the bulk crystal's in the same functional, placed in the cell by the potential at its atoms. For the lower density, only each region's lowest site, and any undistorted rival of a distorted one, were relaxed again by r²SCAN in a wider cell, with spin where they had it and values on 3×3. The meshes leave a change of under about 0.03 eV between the densities unresolved. A site has spin only where a moment is given. Nothing has spin–orbit coupling.", "check_against_measurements": "This method failed its check against measurements: r²SCAN missed 14 segregation and partition energies at silicides and germanides by 0.46 eV (root mean square), against 0.28 eV for guessing zero, though nearly all of those rest on one study each and about half weren't at equilibrium. Its shifts at the lowest site missed 22 measured changes in the effective barrier, mostly at unknown densities of dopant, by 0.26 eV, against 0.29 eV for guessing no change, and had the right sign for only 11 of the 15 that were 0.1 eV or more. No measurement tested the segregation energy from the semiconductor's interior, which site is lowest, the barriers themselves, or any value in HSE06 or at the lower density.", "numerical_checks": "In 24 cases at contacts, r²SCAN single points in VASP came within 0.08 eV of our DFT code's for one segregation energy each and any shift, and a finer k-mesh moved those by up to 0.04 eV. A longer search found no lower site for that energy but for a form of Se in Si that only a dense sheet can take. A slab thinner by a fifth moved four dopants' energies at one contact by up to 0.07 eV from the semiconductor's interior and 0.13 eV from the metal's.", "limits": "This is one ordered interface at 0 K, with one dopant atom in each cell. It has no steps, dislocations, vacancies, clusters or second phases, which can dominate a real sample, and nothing tests whether so much of the dopant would dissolve.", "interface": "Calculated figures here are r²SCAN's, unless another method is named. C54-TiSi₂ (space group Fddd, with a = 8.23, b = 4.78 and c = 8.52 Å before straining) is laid with its (111) face on Si(001), and its [1 0 −1] direction along the semiconductor's [1 1 0]. The semiconductor has r²SCAN's own lattice, and the contact is strained to fit it, by −2.5% along that direction and +1.2% across it, with a shear strain of 1.3%. That leaves it under a mean compression of 1.7 GPa, which a relaxed film lacks. That stress raises a dopant's energy inside the contact by about 0.05 eV for each 5 Å³ that it adds, and does the opposite for one that shrinks the crystal. This orientation was picked because it fits a small cell, and needn't be the one in which a real film grows. The Si ends in a plane of 6 Si, with 2 bonds between those atoms. The next plane has 1 Si, and the one over it 4 Ti and 3 Si. At the interface, 1 Si lies off the contact's own sites, and is counted with it. The bonds from the semiconductor to the contact, up to 1.2 times the sum of the covalent radii, are 19 Si–Ti of 2.52 to 3.12 Å and 5 Si–Si of 2.36 to 2.57 Å. The slab has 30 Å of the semiconductor under 16 Å of the contact. The contact's far face is held on the strained crystal's sites, and is bare. Hydrogen closes every bond of the semiconductor's far face. The learned potential PET-MAD searched over where each crystal ends and how the two lie, with single atoms of Ti and Si added or removed, and r²SCAN relaxed 10 of its lowest structures. The lowest of those was taken. Short anneals with that potential then found no lower arrangement of the same atoms. The search may have missed a lower structure, and kept only abrupt ones, so any mixing or further reaction of the two crystals is left out. The structure wasn't compared with a measured one.", "definitions": "The segregation energy is that of the cell with O on the lowest site found at the interface, less that with it on the lowest found in one side's interior, both as an interstitial. It is negative where the dopant prefers the interface, which reaches from about 4.0 Å under the boundary to 3.9 Å over it. The boundary is the height at which Si, below, meets C54-TiSi₂. The energies in sites count from that lowest site at the interface. Every cell is neutral and has one dopant, so in an interior too the dopants form a sheet. Its carriers can pass to the other side, 1 to 2 nm away, so that reference isn't a bulk crystal's at a set Fermi level. The shift is the doped cell's barrier for electrons less the clean cell's, from the electrostatic potential at the deep atoms of each side, so that it includes any band bending in the first 1 to 2 nm. The barrier for holes changes by as much the other way. A barrier lies between the Fermi level and a band edge of bulk Si, and is negative where the Fermi level is in that band. O was also tried in place of Si or Ti, with DFT only where the potential put that near the lowest. Sites that replace different atoms are compared at the chemical potentials that the crystals Si and TiSi₂ set.", "dopant_density_in_1e14_per_cm2": 1.12, "segregation_energy_eV": {"from the interior of Si": {"r2SCAN": -0.83, "HSE06": -0.74}, "from the interior of C54-TiSi₂": {"r2SCAN": -2.47, "HSE06": -2.48}}, "electron_barrier_shift_eV": {"r2SCAN": -0.03, "HSE06": -0.04}, "lowest_site_at_the_interface": {"relaxed_in": "r2SCAN", "place": "the interface", "sort": "as an interstitial", "height_over_the_boundary_A": -0.4, "neighbours": "2 Si at 1.75 to 1.76 Å and 1 Ti at 2.06 Å"}, "partition_energy_eV": {"inside C54-TiSi₂ less inside Si": {"r2SCAN": 1.64, "HSE06": 1.74}}, "barriers_eV": {"r2SCAN": {"clean": {"for electrons": 0.34, "for holes": 0.44}, "doped": {"for electrons": 0.31, "for holes": 0.47}}, "HSE06": {"clean": {"for electrons": 0.49, "for holes": 0.66}, "doped": {"for electrons": 0.45, "for holes": 0.7}}}, "at_a_lower_density_in_r2SCAN": {"dopant_density_in_1e14_per_cm2": 0.56, "segregation_energy_eV": {"from the interior of Si": -0.7, "from the interior of C54-TiSi₂": -2.35}, "electron_barrier_shift_eV": 0.0, "neighbours_at_the_interface": "2 Si at 1.74 to 1.77 Å and 1 Ti at 2.06 Å"}, "sites": [{"relaxed_in": "r2SCAN", "place": "the interior of Si", "sort": "as an interstitial", "height_over_the_boundary_A": -16.0, "neighbours": "2 Si at 1.61 to 1.62 Å", "counts_as_the_interface": false, "energy_eV": {"r2SCAN": 0.84}}, {"relaxed_in": "r2SCAN", "place": "the interior of Si", "sort": "as an interstitial", "height_over_the_boundary_A": -13.7, "neighbours": "2 Si at 1.61 Å", "counts_as_the_interface": false, "energy_eV": {"r2SCAN": 0.83, "HSE06": 0.74}}, {"relaxed_in": "r2SCAN", "place": "the interface", "sort": "as an interstitial", "height_over_the_boundary_A": -0.7, "neighbours": "2 Si at 1.68 to 1.71 Å and 1 Ti at 2.27 Å", "counts_as_the_interface": true, "energy_eV": {"r2SCAN": 0.06}, "electron_barrier_shift_eV": {"r2SCAN": -0.03}}, {"relaxed_in": "r2SCAN", "place": "the interface", "sort": "as an interstitial", "height_over_the_boundary_A": -0.4, "neighbours": "2 Si at 1.75 to 1.76 Å and 1 Ti at 2.06 Å", "counts_as_the_interface": true, "energy_eV": {"r2SCAN": 0.0, "HSE06": 0.0}, "electron_barrier_shift_eV": {"r2SCAN": -0.03, "HSE06": -0.04}}, {"relaxed_in": "r2SCAN", "place": "the interface", "sort": "as an interstitial", "height_over_the_boundary_A": -0.4, "neighbours": "2 Si at 1.75 to 1.78 Å and 1 Ti at 2.09 Å", "largest_move_of_another_atom_A": 0.9, "counts_as_the_interface": true, "energy_eV": {"r2SCAN": 0.02}, "electron_barrier_shift_eV": {"r2SCAN": 0.06}}, {"relaxed_in": "r2SCAN", "place": "the interface", "sort": "as an interstitial", "height_over_the_boundary_A": -0.2, "neighbours": "2 Si at 1.78 to 1.80 Å and 2 Ti at 2.16 to 2.29 Å", "counts_as_the_interface": true, "energy_eV": {"r2SCAN": 0.01, "HSE06": 0.04}, "electron_barrier_shift_eV": {"r2SCAN": -0.01, "HSE06": -0.02}}, {"relaxed_in": "r2SCAN", "place": "the interior of C54-TiSi₂", "sort": "as an interstitial", "height_over_the_boundary_A": 7.0, "neighbours": "2 Si at 1.68 to 1.69 Å and 2 Ti at 2.23 to 2.24 Å", "counts_as_the_interface": false, "energy_eV": {"r2SCAN": 2.47, "HSE06": 2.48}}, {"relaxed_in": "r2SCAN", "place": "the interior of C54-TiSi₂", "sort": "as an interstitial", "height_over_the_boundary_A": 7.3, "neighbours": "2 Si at 1.75 to 1.81 Å and 2 Ti at 1.96 to 2.08 Å", "counts_as_the_interface": false, "energy_eV": {"r2SCAN": 2.49}}], "change_in_an_electrons_potential_energy": {"about": "In r²SCAN, with the dopant on that lowest site: the median over the other atoms in slices of 4 Å, against the deep atoms of Si.", "height_over_the_boundary_A": [-30, -26, -22, -18, -14, -10, -6, -2, 2, 6, 10, 14], "eV": [0.0, 0.0, 0.0, 0.0, 0.0, 0.0, -0.01, -0.01, 0.0, 0.02, 0.02, 0.03]}, "structures": {"about": "Cartesian positions in Å, both relaxed in r²SCAN. The doped one has the lowest site at the interface, and began from PET-MAD's relaxed structure. Atoms count from 1.", "cell": [[7.6993, 0.0, 0.0], [0.0, 11.5489, 0.0], [0.0, 0.0, 60.6625]], "boundary_z": 38.3, "held_atoms": [1, 2, 9, 10, 17, 18, 25, 26, 33, 34, 41, 42, 49, 50, 51, 52, 53, 54, 55, 56, 57, 58, 59, 60, 203, 204, 205, 206, 219, 220, 221, 222, 235, 236, 237, 238, 251, 252, 253, 254], "clean": ["Si 1.613 9.619 7.873", "Si 1.961 11.544 9.159", "Si 3.881 7.694 10.517", "Si 3.844 9.618 11.877", "Si 5.769 5.768 13.237", "Si 5.772 7.693 14.598", "Si 7.697 3.843 15.958", "Si 7.697 5.767 17.319", "Si 1.613 1.920 7.873", "Si 1.961 3.844 9.159", "Si 3.881 11.543 10.518", "Si 3.844 1.919 11.877", "Si 5.769 9.618 13.237", "Si 5.772 11.542 14.598", "Si 7.697 7.692 15.958", "Si 7.697 9.617 17.319", "Si 1.613 5.769 7.873", "Si 1.961 7.694 9.159", "Si 3.881 3.844 10.517", "Si 3.844 5.769 11.877", "Si 5.769 1.918 13.237", "Si 5.772 3.843 14.597", "Si 7.697 11.542 15.958", "Si 7.697 1.918 17.319", "Si 5.462 9.619 7.874", "Si 5.810 11.544 9.159", "Si 0.032 7.694 10.517", "Si 7.694 9.618 11.877", "Si 1.920 5.768 13.237", "Si 1.922 7.693 14.597", "Si 3.847 3.843 15.957", "Si 3.847 5.767 17.319", "Si 5.462 1.920 7.873", "Si 5.811 3.844 9.159", "Si 0.032 11.543 10.517", "Si 7.694 1.919 11.877", "Si 1.920 9.618 13.237", "Si 1.922 11.542 14.597", "Si 3.847 7.692 15.958", "Si 3.847 9.617 17.319", "Si 5.462 5.769 7.874", "Si 5.810 7.694 9.159", "Si 0.032 3.844 10.517", "Si 7.694 5.769 11.877", "Si 1.920 1.918 13.237", "Si 1.922 3.843 14.597", "Si 3.847 11.542 15.958", "Si 3.847 1.918 17.318", "H 0.140 9.620 7.670", "H 2.180 9.618 6.500", "H 0.139 1.919 7.671", "H 2.179 1.920 6.500", "H 0.139 5.769 7.670", "H 2.180 5.769 6.500", "H 6.028 9.619 6.500", "H 3.989 9.619 7.672", "H 3.989 1.919 7.672", "H 6.028 1.919 6.500", "H 6.028 5.769 6.500", "H 3.989 5.769 7.673", "Si 1.922 1.918 18.679", "Si 1.922 3.842 20.042", "Si 3.847 11.541 21.400", "Si 3.848 1.915 22.763", "Si 5.773 9.617 24.120", "Si 5.771 11.537 25.488", "Si 7.699 7.697 26.848", "Si 7.698 9.619 28.219", "Si 1.932 5.773 29.555", "Si 1.918 7.683 30.941", "Si 3.842 3.825 32.275", "Si 1.922 5.766 18.680", "Si 1.922 7.691 20.041", "Si 3.847 3.842 21.404", "Si 3.848 5.766 22.766", "Si 5.772 1.914 24.126", "Si 5.774 3.837 25.489", "Si 7.696 11.537 26.847", "Si 0.001 1.908 28.211", "Si 1.924 9.614 29.587", "Si 1.938 11.531 30.966", "Si 3.855 7.686 32.285", "Si 1.922 9.616 18.680", "Si 1.923 11.542 20.039", "Si 3.847 7.690 21.402", "Si 3.847 9.617 22.761", "Si 5.773 5.765 24.128", "Si 5.775 7.696 25.483", "Si 0.002 3.836 26.849", "Si 0.001 5.767 28.201", "Si 1.923 1.901 29.579", "Si 1.928 3.847 30.904", "Si 3.872 0.005 32.345", "Si 5.771 1.918 18.679", "Si 5.771 3.842 20.041", "Si 7.696 11.542 21.398", "Si 7.696 1.914 22.763", "Si 1.921 9.619 24.119", "Si 1.923 11.538 25.488", "Si 3.843 7.698 26.831", "Si 3.843 9.607 28.213", "Si 5.761 5.772 29.539", "Si 5.775 7.672 30.925", "Si 7.695 3.896 32.238", "Si 5.772 5.767 18.680", "Si 5.772 7.691 20.041", "Si 7.696 3.840 21.403", "Si 7.696 5.765 22.763", "Si 1.922 1.913 24.123", "Si 1.921 3.838 25.482", "Si 3.847 11.536 26.853", "Si 3.846 1.913 28.212", "Si 5.768 9.608 29.574", "Si 5.761 11.537 30.927", "Si 7.689 7.646 32.308", "Si 5.771 9.616 18.679", "Si 5.771 11.542 20.038", "Si 7.696 7.691 21.402", "Si 7.696 9.619 22.759", "Si 1.921 5.765 24.123", "Si 1.918 7.695 25.477", "Si 3.844 3.836 26.844", "Si 3.842 5.775 28.182", "Si 5.775 1.917 29.570", "Si 5.760 3.863 30.905", "Si 7.678 11.518 32.282", "Si 3.830 5.750 33.620", "Si 5.869 1.981 35.017", "Si 5.734 3.862 36.501", "Si 0.124 11.241 37.838", "Si 3.899 9.591 33.672", "Si 5.705 5.711 35.012", "Si 5.696 7.583 36.441", "Si 7.649 4.513 37.838", "Si 3.860 1.950 33.712", "Si 5.806 9.567 35.093", "Si 5.909 0.021 36.325", "Si 0.091 7.155 37.721", "Si 0.005 5.739 33.724", "Si 1.812 1.990 34.929", "Si 1.864 3.818 36.444", "Si 3.823 0.622 37.142", "Si 7.676 9.575 33.644", "Si 1.980 5.737 35.074", "Si 1.965 7.712 36.377", "Si 3.824 2.926 37.617", "Si 7.666 1.963 33.528", "Si 1.930 9.582 34.946", "Si 1.792 0.007 36.178", "Si 3.771 7.650 37.939", "Ti 1.725 3.331 39.183", "Ti 4.665 9.131 40.071", "Si 3.154 7.198 40.528", "Si 3.262 5.378 38.974", "Si 2.482 4.306 41.379", "Ti 2.464 0.499 42.938", "Ti 5.565 6.344 43.834", "Si 4.046 4.374 44.209", "Si 4.740 5.311 41.680", "Si 3.982 2.467 42.602", "Ti 5.539 0.287 39.170", "Ti 0.909 6.141 40.026", "Si 6.990 4.340 40.477", "Si 7.066 2.334 39.066", "Si 6.293 1.379 41.383", "Ti 6.310 9.157 42.975", "Ti 1.717 3.456 43.843", "Si 0.180 1.515 44.238", "Si 0.859 2.430 41.706", "Si 0.127 11.156 42.688", "Ti 1.539 9.011 39.182", "Ti 4.736 3.364 40.068", "Si 3.208 1.419 40.447", "Si 3.116 11.001 39.068", "Si 2.390 10.050 41.391", "Ti 2.454 6.279 42.959", "Ti 5.562 0.557 43.862", "Si 4.027 10.153 44.234", "Si 4.690 11.066 41.708", "Si 3.981 8.251 42.633", "Ti 5.570 6.324 39.160", "Ti 0.888 0.459 40.163", "Si 7.080 10.033 40.670", "Si 6.706 9.175 38.554", "Si 6.286 7.250 41.322", "Ti 6.304 3.389 42.945", "Ti 1.711 9.206 43.854", "Si 0.184 7.255 44.225", "Si 0.868 8.129 41.669", "Si 0.132 5.358 42.611", "Si 3.283 1.521 45.115", "Ti 3.290 9.270 46.703", "Ti 6.403 3.544 47.595", "Si 4.872 1.588 47.964", "Si 5.558 2.528 45.438", "Si 4.819 11.232 46.355", "Si 4.126 10.286 48.872", "Ti 4.119 6.479 50.450", "Ti 7.243 0.750 51.350", "Si 5.714 10.343 51.711", "Si 6.411 11.287 49.181", "Si 5.654 8.439 50.104", "Si 4.971 7.536 52.580", "Ti 4.974 3.731 54.163", "Si 7.246 8.537 52.907", "Si 6.501 5.692 53.809", "Si 7.137 10.178 45.141", "Ti 7.141 6.381 46.703", "Ti 2.553 0.657 47.596", "Si 1.024 10.248 47.968", "Si 1.709 11.179 45.443", "Si 0.969 8.343 46.348", "Si 0.275 7.399 48.870", "Ti 0.271 3.592 50.449", "Ti 3.393 9.412 51.350", "Si 1.865 7.455 51.710", "Si 2.560 8.399 49.181", "Si 1.805 5.549 50.106", "Si 1.121 4.649 52.580", "Ti 1.124 0.843 54.163", "Si 3.396 5.649 52.907", "Si 2.651 2.805 53.809", "Si 3.284 7.298 45.125", "Ti 3.294 3.498 46.695", "Ti 6.403 9.315 47.602", "Si 4.873 7.357 47.967", "Si 5.558 8.289 45.449", "Si 4.818 5.463 46.340", "Si 4.127 4.511 48.867", "Ti 4.120 0.705 50.452", "Ti 7.243 6.523 51.352", "Si 5.715 4.566 51.711", "Si 6.410 5.513 49.181", "Si 5.655 2.664 50.102", "Si 4.971 1.762 52.580", "Ti 4.974 9.505 54.163", "Si 7.246 2.762 52.907", "Si 6.501 11.466 53.809", "Si 7.133 4.417 45.113", "Ti 7.140 0.613 46.700", "Ti 2.555 6.428 47.599", "Si 1.020 4.477 47.970", "Si 1.712 5.407 45.443", "Si 0.973 2.573 46.355", "Si 0.277 1.624 48.869", "Ti 0.271 9.368 50.449", "Ti 3.395 3.637 51.348", "Si 1.866 1.680 51.710", "Si 2.560 2.625 49.179", "Si 1.805 11.325 50.103", "Si 1.121 10.423 52.580", "Ti 1.124 6.618 54.163", "Si 3.396 11.424 52.907", "Si 2.651 8.579 53.809"], "doped": ["Si 1.613 9.619 7.719", "Si 1.961 11.544 9.005", "Si 3.881 7.713 10.367", "Si 3.844 9.643 11.729", "Si 5.769 5.808 13.091", "Si 5.771 7.737 14.454", "Si 7.696 3.903 15.817", "Si 7.696 5.833 17.181", "Si 1.613 1.920 7.720", "Si 1.961 3.844 9.005", "Si 3.881 11.563 10.367", "Si 3.844 1.943 11.729", "Si 5.769 9.657 13.091", "Si 5.772 11.587 14.454", "Si 7.696 7.752 15.818", "Si 7.696 9.682 17.181", "Si 1.613 5.769 7.719", "Si 1.961 7.694 9.005", "Si 3.882 3.863 10.366", "Si 3.844 5.793 11.728", "Si 5.769 1.958 13.091", "Si 5.771 3.888 14.454", "Si 7.696 11.602 15.817", "Si 7.696 1.984 17.180", "Si 5.462 9.619 7.720", "Si 5.810 11.544 9.005", "Si 0.031 7.713 10.366", "Si 7.694 9.643 11.728", "Si 1.919 5.808 13.091", "Si 1.922 7.737 14.454", "Si 3.846 3.904 15.817", "Si 3.846 5.833 17.181", "Si 5.462 1.920 7.720", "Si 5.811 3.844 9.005", "Si 0.031 11.563 10.366", "Si 7.694 1.943 11.728", "Si 1.919 9.657 13.091", "Si 1.922 11.587 14.454", "Si 3.846 7.752 15.817", "Si 3.846 9.682 17.180", "Si 5.462 5.769 7.720", "Si 5.810 7.694 9.005", "Si 0.032 3.863 10.367", "Si 7.694 5.793 11.728", "Si 1.919 1.958 13.091", "Si 1.922 3.888 14.454", "Si 3.846 11.602 15.817", "Si 3.846 1.984 17.179", "H 0.140 9.620 7.516", "H 2.180 9.619 6.346", "H 0.139 1.919 7.517", "H 2.179 1.920 6.347", "H 0.139 5.769 7.516", "H 2.180 5.769 6.346", "H 6.028 9.619 6.347", "H 3.989 9.619 7.518", "H 3.989 1.920 7.518", "H 6.028 1.920 6.346", "H 6.028 5.769 6.347", "H 3.989 5.769 7.519", "Si 1.922 1.999 18.543", "Si 1.921 3.927 19.908", "Si 3.846 11.643 21.269", "Si 3.846 2.021 22.637", "Si 5.772 9.741 23.995", "Si 5.769 11.665 25.368", "Si 7.696 7.838 26.721", "Si 7.694 9.759 28.100", "Si 1.929 5.940 29.434", "Si 1.916 7.843 30.833", "Si 3.839 4.045 32.171", "Si 1.921 5.847 18.545", "Si 1.922 7.778 19.908", "Si 3.846 3.942 21.273", "Si 3.846 5.873 22.635", "Si 5.771 2.035 24.001", "Si 5.773 3.967 25.361", "Si 7.694 11.680 26.734", "Si -0.004 2.062 28.096", "Si 1.923 9.766 29.465", "Si 1.940 11.703 30.820", "Si 3.845 7.857 32.194", "Si 1.922 9.697 18.544", "Si 1.922 11.628 19.906", "Si 3.846 7.793 21.272", "Si 3.846 9.725 22.633", "Si 5.773 5.887 23.997", "Si 5.774 7.822 25.354", "Si -0.002 3.981 26.727", "Si -0.002 5.918 28.080", "Si 1.925 2.079 29.457", "Si 1.926 4.029 30.795", "Si 3.859 0.179 32.212", "Si 5.770 1.999 18.542", "Si 5.770 3.927 19.908", "Si 7.695 11.644 21.267", "Si 7.695 2.020 22.636", "Si 1.919 9.743 23.994", "Si 1.921 11.665 25.370", "Si 3.843 7.838 26.705", "Si 3.843 9.746 28.093", "Si 5.759 5.938 29.422", "Si 5.770 7.830 30.828", "Si 7.692 4.090 32.135", "Si 5.771 5.847 18.545", "Si 5.771 7.778 19.907", "Si 7.695 3.941 21.271", "Si 7.695 5.872 22.631", "Si 1.920 2.034 24.000", "Si 1.919 3.966 25.358", "Si 3.846 11.678 26.737", "Si 3.847 2.068 28.090", "Si 5.765 9.757 29.461", "Si 5.755 11.697 30.803", "Si 7.690 7.813 32.209", "Si 5.771 9.697 18.543", "Si 5.770 11.628 19.905", "Si 7.696 7.794 21.270", "Si 7.695 9.726 22.631", "Si 1.919 5.887 23.995", "Si 1.916 7.822 25.351", "Si 3.844 3.982 26.718", "Si 3.841 5.923 28.061", "Si 5.768 2.086 29.460", "Si 5.757 4.042 30.798", "Si 7.689 11.702 32.134", "Si 3.817 5.948 33.575", "Si 5.847 2.186 34.845", "Si 5.715 4.016 36.355", "Si 0.080 11.848 37.607", "Si 3.876 9.781 33.562", "Si 5.712 5.941 34.957", "Si 5.771 7.903 36.301", "Si 7.607 4.445 37.794", "Si 3.851 2.144 33.551", "Si 5.826 9.809 34.916", "Si 5.843 0.259 36.165", "Si -0.024 7.531 37.761", "Si 0.005 5.919 33.653", "Si 1.827 2.181 34.779", "Si 1.829 3.950 36.358", "Si 3.786 0.767 37.138", "Si 7.697 9.779 33.498", "Si 1.959 5.932 35.049", "Si 1.876 7.921 36.363", "Si 3.825 3.087 37.537", "Si 7.671 2.139 33.392", "Si 1.908 9.745 34.861", "Si 1.827 0.214 36.021", "Si 3.883 7.887 37.749", "Ti 1.699 3.242 39.150", "Ti 4.675 9.111 40.029", "Si 3.174 7.143 40.536", "Si 3.191 5.254 39.091", "Si 2.453 4.215 41.399", "Ti 2.467 0.461 42.945", "Ti 5.569 6.315 43.833", "Si 4.048 4.338 44.218", "Si 4.740 5.273 41.682", "Si 3.979 2.434 42.604", "Ti 5.492 0.324 39.158", "Ti 0.831 6.163 39.918", "Si 7.017 4.284 40.505", "Si 7.014 2.343 39.037", "Si 6.267 1.347 41.383", "Ti 6.312 9.104 42.976", "Ti 1.711 3.417 43.832", "Si 0.177 1.482 44.236", "Si 0.843 2.340 41.691", "Si 0.133 11.115 42.700", "Ti 1.693 8.930 39.176", "Ti 4.721 3.316 40.103", "Si 3.167 1.363 40.452", "Si 3.111 10.995 39.008", "Si 2.418 10.018 41.383", "Ti 2.461 6.232 42.950", "Ti 5.557 0.522 43.853", "Si 4.024 10.119 44.231", "Si 4.692 11.019 41.700", "Si 3.977 8.214 42.621", "Ti 5.537 6.099 39.203", "Ti 0.841 0.357 40.080", "Si 7.031 9.997 40.745", "Si 6.956 9.756 38.496", "Si 6.293 7.220 41.270", "Ti 6.312 3.349 42.938", "Ti 1.709 9.172 43.842", "Si 0.192 7.221 44.228", "Si 0.890 8.089 41.653", "Si 0.122 5.336 42.617", "Si 3.281 1.499 45.112", "Ti 3.296 9.241 46.699", "Ti 6.402 3.525 47.593", "Si 4.872 1.567 47.963", "Si 5.560 2.492 45.438", "Si 4.819 11.207 46.351", "Si 4.125 10.270 48.870", "Ti 4.121 6.467 50.450", "Ti 7.240 0.745 51.348", "Si 5.715 10.334 51.712", "Si 6.412 11.270 49.181", "Si 5.652 8.429 50.102", "Si 4.971 7.536 52.580", "Ti 4.974 3.731 54.163", "Si 7.246 8.537 52.907", "Si 6.501 5.692 53.809", "Si 7.136 10.142 45.141", "Ti 7.142 6.353 46.699", "Ti 2.550 0.635 47.595", "Si 1.026 10.226 47.968", "Si 1.712 11.150 45.437", "Si 0.971 8.317 46.346", "Si 0.275 7.383 48.865", "Ti 0.271 3.580 50.449", "Ti 3.392 9.405 51.349", "Si 1.867 7.447 51.709", "Si 2.560 8.381 49.181", "Si 1.804 5.541 50.102", "Si 1.121 4.649 52.580", "Ti 1.124 0.843 54.163", "Si 3.396 5.649 52.907", "Si 2.651 2.805 53.809", "Si 3.284 7.267 45.114", "Ti 3.296 3.476 46.694", "Ti 6.404 9.296 47.600", "Si 4.874 7.336 47.968", "Si 5.559 8.252 45.456", "Si 4.820 5.437 46.341", "Si 4.127 4.495 48.867", "Ti 4.120 0.694 50.451", "Ti 7.242 6.518 51.349", "Si 5.715 4.559 51.712", "Si 6.412 5.494 49.181", "Si 5.655 2.653 50.098", "Si 4.971 1.762 52.580", "Ti 4.974 9.505 54.163", "Si 7.246 2.762 52.907", "Si 6.501 11.466 53.809", "Si 7.133 4.384 45.107", "Ti 7.143 0.586 46.696", "Ti 2.555 6.408 47.595", "Si 1.022 4.456 47.965", "Si 1.714 5.374 45.436", "Si 0.972 2.552 46.353", "Si 0.275 1.610 48.864", "Ti 0.272 9.354 50.448", "Ti 3.394 3.630 51.348", "Si 1.865 1.672 51.710", "Si 2.561 2.608 49.179", "Si 1.802 11.316 50.100", "Si 1.121 10.423 52.580", "Ti 1.124 6.618 54.163", "Si 3.396 11.424 52.907", "Si 2.651 8.579 53.809", "O 4.010 6.132 37.815"]}, "run_times": ["r²SCAN relaxation in our DFT code, 49 runs (254 to 255 atoms): 309 to 1,015 s each on 16 vCPUs (AMD EPYC, Intel Xeon).", "search of the dopant's sites with the learned potential PET-MAD (254 atoms): 1,293 s on 16 vCPUs (Intel Xeon).", "r²SCAN single point in our DFT code, 15 runs (2 to 255 atoms): 3 to 870 s each on 16 vCPUs (AMD EPYC).", "r²SCAN single point in our DFT code, 12 runs (255 to 509 atoms): 392 to 787 s each on 32 vCPUs (AMD EPYC).", "HSE06 single point in our DFT code, 10 runs (254 to 255 atoms): 153 to 516 s each on 32 vCPUs (AMD EPYC).", "r²SCAN relaxation in our DFT code, 4 runs (508 to 509 atoms): 775 to 1,170 s each on 32 vCPUs (AMD EPYC).", "r²SCAN band edges of a bulk crystal in our DFT code, 2 runs (2 atoms): 5 s each on 16 vCPUs (AMD EPYC).", "HSE06 band edges of a bulk crystal in our DFT code (2 atoms): 7 s on 16 vCPUs (AMD EPYC)."]}